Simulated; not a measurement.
{"material": "amorphous Fe₇₅B₂₀Ni₅", "nominal_atomic_percent": {"B": 20.0, "Fe": 75.0, "Ni": 5.0}, "how_its_cells_were_made": "The learned potential PET-OMat-S 1.0 cooled 4 melts of about 100 atoms (starting temperature 2500 to 2600 K) at 70 to 72 K/ps, with its pressure corrected to DFT's, to 45% of their starting temperature, and then to 300 K in a few ps. VASP, in r²SCAN at one k-point, with collinear spin from a ferromagnetic start, then relaxed each glass's atoms and volume at 0 K. So fast a quench leaves more disorder than a real glass has, and the composition may really crystallise or unmix.", "cell": "Number 3 of 4. One cell's values scatter about the glass's.", "atoms_in_the_cell": {"B": 20, "Fe": 75, "Ni": 5}, "structure": {"method": "A learned potential's quench, relaxed in r²SCAN by VASP.", "cubic_cell_side_angstrom": 10.183, "positions_angstrom": {"B": [[1.06, 5.26, 7.44], [6.19, 9.02, 0.49], [9.17, 8.25, 9.06], [9.08, 8.77, 5.11], [3.39, 3.17, 7.23], [6.06, 2.7, 1.58], [9.6, 4.78, 7.45], [1.35, 3.33, 9.75], [5.52, 2.55, 9.93], [3.93, 4.76, 6.67], [1.94, 8.95, 0.53], [2.51, 0.02, 4.7], [3.16, 3.28, 2.5], [0.04, 7.07, 2.72], [5.11, 5.51, 1.8], [8.56, 5.3, 6.07], [8.65, 4.29, 0.31], [6.64, 3.43, 6.89], [4.58, 9.98, 7.72], [5.52, 7.91, 4.45]], "Fe": [[3.12, 0.02, 9.44], [8.36, 6.4, 9.96], [2.73, 4.82, 8.66], [4.01, 6.15, 0.2], [2.56, 1.0, 7.16], [7.17, 4.13, 4.79], [0.37, 10.18, 1.14], [5.16, 4.12, 8.41], [3.29, 2.49, 9.28], [8.86, 9.0, 7.09], [7.64, 2.42, 0.32], [3.38, 1.8, 3.94], [7.81, 3.79, 2.37], [6.5, 4.62, 0.52], [3.39, 5.27, 2.86], [2.02, 4.63, 1.03], [0.16, 7.67, 0.55], [6.11, 6.31, 8.8], [4.38, 7.38, 2.77], [2.08, 2.03, 1.31], [8.23, 6.75, 2.15], [4.43, 5.95, 4.96], [4.17, 8.89, 1.02], [10.01, 2.76, 1.23], [4.37, 1.44, 1.5], [6.54, 0.5, 1.63], [0.42, 4.52, 5.56], [9.49, 2.91, 8.97], [10.02, 5.25, 1.72], [6.62, 8.47, 2.75], [8.76, 0.37, 9.46], [2.73, 3.94, 5.14], [0.8, 0.97, 3.33], [4.73, 9.85, 3.46], [2.2, 6.46, 6.23], [7.27, 2.05, 8.28], [7.77, 4.45, 8.42], [0.84, 9.34, 8.72], [8.85, 3.05, 6.44], [5.15, 3.67, 3.19], [1.45, 6.01, 3.88], [2.97, 8.75, 7.2], [4.82, 8.38, 8.99], [4.65, 0.45, 5.67], [9.1, 5.43, 3.94], [1.06, 1.95, 5.43], [4.1, 6.52, 7.64], [9.21, 2.75, 3.98], [2.13, 7.29, 1.85], [7.0, 9.53, 4.87], [2.41, 7.48, 9.38], [8.26, 6.72, 7.58], [2.56, 9.89, 2.36], [7.5, 7.12, 5.12], [9.06, 0.62, 5.02], [1.26, 3.2, 7.55], [5.57, 8.09, 6.58], [0.2, 5.1, 9.43], [6.74, 10.08, 7.33], [1.22, 3.54, 3.29], [1.13, 8.52, 3.86], [0.95, 9.41, 6.05], [3.38, 8.21, 4.87], [6.31, 5.92, 3.38], [4.25, 3.82, 0.83], [6.34, 1.69, 3.66], [4.98, 1.81, 7.66], [0.46, 7.16, 7.94], [9.07, 8.87, 3.1], [6.24, 5.47, 6.56], [8.24, 8.86, 0.84], [7.17, 8.44, 8.95], [9.9, 1.04, 7.34], [5.61, 0.48, 9.54], [1.05, 1.36, 9.37]], "Ni": [[6.95, 1.73, 5.85], [9.96, 7.08, 5.54], [4.97, 3.23, 5.69], [6.16, 7.07, 0.88], [8.66, 1.04, 2.36]]}}, "density": {"method": "The volume that VASP's r²SCAN gave after the learned potential's quench.", "known_error": "Against 31 measured amorphous metals it was 3% high on average, and its root-mean-square error in a change was 9%.", "g_per_cm3": 7.39}}